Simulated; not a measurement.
{"formula": "ZrCoGa", "space_group": "P-62m", "property": "magnetic ground state among collinear orders", "method": {"name": "r²SCAN", "program": "dft", "known_error": "On metals of V to Ni other than oxides and halides in our tests, it told rightly whether a magnet has a net moment or is an antiferromagnet in 82 of 96, made strong magnets' net moments 14% too large on average, and gave moments to 13 of 22 that have no magnetic order."}, "notes": ["The moments are spins alone, and a site's is that within a sphere whose radius is about 0.4 of its atom's shortest bond.", "A label such as Co1 counts that element's sites, in the structure's order.", "The polarisation is averaged over about 0.1 eV.", "Moments that are too large can reverse the polarisation's sign, as they do in iron.", "r²SCAN puts the magnetic metals Cr, Fe and Co too low in energy beside many of their compounds, so one that has been made can seem unstable, most of all where that element is among its competing phases.", "In our tests r²SCAN made most magnetic metals' net moments too large, a few by over half. A weak moment can be several times too large, and even a large one may not be real."], "caution": "Some of these results are doubtful; see the notes after them.", "values": {"magnetic_order": "ferrimagnetic", "kind_of_order_is_decided_in_this_method": false, "net_moment_μB_per_formula_unit": 0.28, "magnetisation_T": 0.07, "site_moments_μB": {"Co1": 0.95, "Co2": [0.97, -0.97]}, "spin_polarisation_at_fermi_level_percent": 6, "list_of_orders": [{"order": "the ground state's order (spins opposed in none of the Co1–Co1 pairs at 3.28 Å, all of the Co2–Co2 pairs at 4.03 Å and half of the Co1–Co2 pairs at 4.36 Å)", "energy_meV_per_magnetic_atom": -26}, {"order": "spins opposed in none of the Co1–Co1 pairs at 3.28 Å, 2/3 of the Co2–Co2 pairs at 4.03 Å and 2/3 of the Co1–Co2 pairs at 4.36 Å", "energy_meV_per_magnetic_atom": -22}, {"order": "spins opposed in none of the Co1–Co1 pairs at 3.28 Å, 2/3 of the Co2–Co2 pairs at 4.03 Å and 1/3 of the Co1–Co2 pairs at 4.36 Å", "energy_meV_per_magnetic_atom": -14.5}, {"order": "parallel spins (0.7 μB on Co)", "energy_meV_per_magnetic_atom": 0}, {"order": "spins opposed in all of the Co1–Co1 pairs at 3.28 Å, all of the Co2–Co2 pairs at 4.03 Å and half of the Co1–Co2 pairs at 4.36 Å (0.4 μB on Co)", "energy_meV_per_magnetic_atom": 52}]}, "structure": {"cell": {"a": 7.005, "c": 3.278}, "sites": [["Zr", "3f", 0.4, 0, 0], ["Co", "1a", 0, 0, 0], ["Co", "2d", "1/3", "2/3", 0.5], ["Ga", "3g", 0.735, 0, 0.5]], "relaxed_in": "r²SCAN", "starting_structure": "a calculated one from the Materials Project"}, "ground_state": {"method": "r²SCAN", "program": "dft", "energy_above_hull_meV_per_atom": 5}, "notes_on_the_results": {"notes": ["By their coarse meshes of k-points, the list's energies can be several meV off.", "The magnetic order is undecided, since most of the net moment is that of Co spins, alone or in chains or layers, on which the other spins' couplings largely cancel, and no order was obtained that differs only in that these alternate. The values are for the one that ends lowest. Spins are parallel out to 3.28 Å, and opposed in all of the Co2–Co2 pairs at 4.04 Å and in half of the Co1–Co2 pairs at 4.36 Å.", "This is the lowest state found from ten collinear starts. The list's distances and energies, per Co, are from rougher runs with fewer k-points, on the structure relaxed from parallel spins. With the two compared states relaxed and with the full k-points, this state lies 27 meV per Co below parallel spins. The list leaves out further states, from −11.7 up."]}}